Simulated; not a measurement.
{"formula": "Ti3TaO8", "space_group": "P1", "property": "relaxed structure and formation energy", "method": {"name": "r²SCAN+U (U = 1.4 eV on Ti)", "program": "dft", "known_error": "On oxides and halides with a U in our tests, it missed measured formation enthalpies by 0.03 eV per atom and volumes by 1% on average."}, "notes": ["A learned potential took the relaxation's first steps, and DFT finished it. No distortion of lower symmetry was looked for, except any that an order of spins or orbitals brings, so the crystal may be unstable against one.", "The values with spin–orbit coupling rest on a further run, with no atom moved and the spins started along c. All the others leave it out.", "The hull is built from a list of measured and predicted phases of these elements, in the same method. Most of those were relaxed by a learned potential and then loosely by DFT, which in a few left the potential's cell as it was.", "The energies of the metals with a U, and of O₂, F₂ and Cl₂, each have a shift that is fitted to measured formation enthalpies.", "A label such as Ti1 counts that element's sites, in the structure's order.", "The crystal's structure is within 0.1 Å of space group P2.", "The formation energy is relative to Ti's fitted energy, bcc Ta and O₂'s fitted energy.", "Our list of phases has no other structure of this formula, so none was compared.", "Its gap is called direct or indirect in the zone of the magnetic cell, which is twice as large as the crystal's primitive cell and folds its bands.", "In our tests on six oxides and oxyhalides of Ti or V with one d electron, the gap in r²SCAN with a U was 0.1 to 0.7 eV too narrow in three, but about 0.8 too wide in the three whose measured gaps are only 0.1 to 0.2 eV.", "r²SCAN+U can choose the wrong magnetic order, or give one to a crystal that really has none.", "A U can give moments to a compound with one d electron that really has none, as it does the metal SrVO₃, and VO₂, whose ions really pair.", "With a U, an order of the d orbitals can distort a crystal far more than it really does."], "caution": "Some of these results are doubtful; see the notes after them.", "structure": {"cell": {"a": 4.62, "b": 5.01, "c": 5.576, "alpha": 90.47, "beta": 90.28, "gamma": 90.18}, "sites": [["Ti", "1a", 0, 0, 0], ["Ti", "1a", 0.0027, 0.4872, 0.6712], ["Ti", "1a", 0.4985, 0.498, 0.155], ["Ta", "1a", 0.5053, 0.9932, 0.5007], ["O", "1a", 0.2336, 0.6601, 0.9481], ["O", "1a", 0.2402, 0.1475, 0.7196], ["O", "1a", 0.2751, 0.1636, 0.2097], ["O", "1a", 0.2889, 0.6658, 0.4364], ["O", "1a", 0.7277, 0.3238, 0.4442], ["O", "1a", 0.7365, 0.8236, 0.206], ["O", "1a", 0.7732, 0.3174, 0.9574], ["O", "1a", 0.7787, 0.8385, 0.7122]], "relaxed_in": "r²SCAN+U (U = 1.4 eV on Ti)", "before_relaxation": {"source": "a guess, made by putting other elements into another crystal's structure, and relaxing or resizing it with learned potentials", "space_group": "P2", "cell": {"a": 4.591, "b": 5.56, "c": 4.975, "beta": 90.38}, "sites": [["Ti", "1a", 0, 0, 0], ["Ti", "1b", 0, 0.6867, 0.5], ["Ti", "1c", 0.5, 0.5208, 0], ["Ta", "1d", 0.5, 0.1869, 0.5], ["O", "2e", 0.2286, 0.9679, 0.6668], ["O", "2e", 0.231, 0.7294, 0.1684], ["O", "2e", 0.2699, 0.2297, 0.1659], ["O", "2e", 0.2711, 0.469, 0.6666]]}}, "values": {"formation_energy_eV_per_atom": -3.259, "energy_above_hull_meV_per_atom": 11, "band_gap_eV": 0.77, "gap_is_direct": true, "least_direct_gap_eV": 0.77, "density_g_per_cm3": 5.82, "volume_Å3_per_atom": 10.76, "magnetic_order": "antiferromagnetic", "kind_of_order_is_decided_in_this_method": false, "net_moment_μB_per_formula_unit": 0.0, "formation_energy_with_spin_orbit_eV_per_atom": -3.258, "band_gap_with_spin_orbit_eV": 0.76, "dimensions_of_bonding": 3, "is_polar": true, "nearest_neighbours_Å": {"Ti–O": 1.87, "Ta–O": 1.9}, "neighbours": {"Ti1 and Ti3": "6 O at 1.87 to 2.12 Å [TiO₆ octahedron, uneven bonds, angles 78 to 107°]", "Ti2": "6 O at 1.96 to 2.10 Å [TiO₆ octahedron, angles 80 to 101°]", "Ta": "6 O at 1.90 to 2.14 Å [TaO₆ octahedron, uneven bonds, angles 78 to 101°]", "O1 and O7": "3 Ti at 1.87 to 2.10 Å", "O2, O4 and O8": "1 Ta at 1.90 to 1.95 Å and 2 Ti at 2.03 to 2.07 Å", "O3, O5 and O6": "2 Ti at 1.90 to 2.12 Å and 1 Ta at 1.97 to 2.14 Å"}, "shortest_distances_of_other_pairs_Å": {"Ti–Ti": 3.06, "Ti–Ta": 3.13}, "lowest_mixture_of_other_formulas": [{"formula": "TiO2", "space_group": "I4_1/amd", "share_of_atoms": 0.5, "formation_energy_eV_per_atom": -3.301, "structure_is_from": "the Materials Project"}, {"formula": "TiTaO4", "space_group": "I4_1md", "share_of_atoms": 0.5, "formation_energy_eV_per_atom": -3.238, "structure_is_from": "the Materials Project"}], "energy_above_that_mixture_meV_per_atom": 11}, "notes_on_the_results": {"notes": ["The lowest orders that were compared lie within 1 meV per magnetic atom of each other, so in this method the crystal would order only below about 10 K, if at all, unless other pairs of spins couple more strongly.", "The crystal's relaxation began in space group P2 with 12 atoms in the primitive cell, and didn't keep that symmetry.", "The TiO₂ in the mixture lies 8 meV per atom below its usual form, which is in space group P4_2/mnm (COD 9001681).", "The magnetic order is undecided, since the lowest states are too close to rank with confidence.", "The gap depends on the order: in r²SCAN+U and on the same k-points, another state, with a net moment of 1.0 μB per formula unit, has a gap that is 0.16 eV narrower.", "Occupations of the d shells' natural orbitals, out of 1 for each spin, with U = 1.4 eV on Ti: Ti2, majority 0.92, 0.24, 0.20, 0.11, 0.10 and minority 0.22, 0.19, 0.10, 0.09, 0.07; Ti1, 0.29, 0.28, 0.18, 0.16, 0.15 in both spins; Ti3, 0.29, 0.28, 0.19, 0.16, 0.14 in both spins.", "The electrons with a U may settle in several states, and this is the lowest that a search found in this cell. The orbitals with a U have less symmetry than the starting structure, and the atoms were free to follow."]}, "run_times": {"relaxation_and_ground_state": ["The learned potential PET-MAD, first guess at the structure, which DFT may not use (12 atoms): 12 s on 4 vCPUs (Intel Xeon).", "r²SCAN+U single point, 5 runs (12 atoms): from 13 s (144 k-points, light settings) to 68 s (72 k-points, spin-polarised) on 4 vCPUs (AMD EPYC), summing to 3.0 min.", "r²SCAN+U single point, 15 runs (spin-polarised): from 13 s (12 atoms, 160 k-points, light settings) to 67 s (24 atoms, 72 k-points, light settings) on 16 vCPUs, summing to 9.6 min.", "r²SCAN+U search for the lowest filling of the orbitals, 3 runs (spin-polarised, light settings): from 22 s (24 atoms, 12 k-points) to 2.0 min (12 atoms, 24 k-points) on 4 vCPUs (AMD EPYC), summing to 2.8 min.", "r²SCAN+U relaxation, 9 runs: from 47 s (12 atoms, 144 k-points, spin-polarised, 3 steps) to 6.9 min (12 atoms, 300 k-points, spin-polarised, 15 steps) on 16 vCPUs, summing to 26 min.", "r²SCAN+U single point with band energies, 3 runs (24 atoms, 160 k-points, spin-polarised): from 2.2 min (bands at 15 k-points) to 5.3 min (bands at 221 k-points) on 16 vCPUs, summing to 10 min.", "r²SCAN+U+SOC single point with band energies (24 atoms, 48 k-points, bands at 15 k-points): 6.3 min on 16 vCPUs (AMD EPYC).", "Together these used 14 vCPU-hours."]}}